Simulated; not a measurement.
{"formula": "IrPdZnSn", "space_group": "I-4m2", "property": "Mössbauer parameters", "of": {"nucleus": "193Ir"}, "method": {"name": "r²SCAN", "program": "dft", "known_error": "These runs use's own PAW data, which differ from the ground state's."}, "notes": ["Spin–orbit coupling is left out, which can move the gradients at and beside Ir and Sn. In our tests it moved some heavy elements' by next to nothing, and Bi's in Bi₂Se₃ by over half."], "values": {"sites": {"Ir": {"isomer_shift_mm_per_s": -0.96, "quadrupole_splitting_mm_per_s": 1.36, "Vzz_1e21_V_per_m2": 8.85, "asymmetry": 0, "Vzz_axis": "along c"}}}, "structure": {"cell": {"a": 4.158, "c": 7.194}, "sites": [["Ir", "2a", 0, 0, 0], ["Pd", "2b", 0, 0, 0.5], ["Zn", "2c", 0, 0.5, 0.25], ["Sn", "2d", 0, 0.5, 0.75]], "relaxed_in": "r²SCAN", "starting_structure": "a calculated one from the Alexandria database"}, "ground_state": {"method": "r²SCAN", "program": "dft", "energy_above_hull_meV_per_atom": 111, "magnetic_order": "none"}, "notes_on_the_results": {"notes": ["The parameters are for atoms at rest. Velocities are for the γ ray of 73 keV. The splitting has the sign of eQVzz, for the ground level's tabulated quadrupole moment Q of +751 mb (Stone, IAEA, INDC(NDS)-0833, 2021).", "By Löwdin's projections in the DFT code, Ir's d orbitals hold 8.40 electrons, and dxy + dx²−y² − (dxz + dyz)/2 − dz² is +0.03, with z along the axis of Vzz. These counts move charge from anions to cations, so they compare only between sites with like neighbours, and to about 0.03 electron. A positive imbalance makes Vzz more positive, but uneven p orbitals, which aren't counted, often outweigh it.", "The isomer shift is against Ir metal, from the density at the nucleus by a straight line that is fitted to the measured shifts of 7 sites. So few sites make the known error itself unsure, and five of them are complex ions, which we calculated in salts of our own choice."]}, "run_times": {"this_property": ["r²SCAN single point with electric field gradients (4 atoms, 16,384 k-points): 2.0 min on 4 vCPUs (Intel Xeon).", "r²SCAN single point with electric field gradients on a coarser k-mesh as a check (4 atoms, 6,400 k-points): 95 s on 4 vCPUs (Intel Xeon).", "r²SCAN single point (4 atoms, 3,456 k-points): 57 s on 4 vCPUs (Intel Xeon).", "Together these used 18 vCPU-minutes."]}}